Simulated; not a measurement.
{"series": "Guests put into the same voids of amorphous W₅₀Si₂₀N₃₀, in which only the guest changes", "guest": "Y", "host": "amorphous W₅₀Si₂₀N₃₀", "what": "One extra Y atom, put in turn into each cell's roomiest void and the roomiest that lies 4.5 Å or more from that, and the lowest way that was found out of the place in which it comes to rest. That can be the site of a host atom, which it has pushed away. These are single hops, often uphill or with neighbours moving too, and not a path across the film.", "method": "Plane-wave PAW DFT in our DFT code, in neutral cells at the host's own lattice, with a Gaussian smearing of 0.1 eV and no vibrational terms. r²SCAN relaxed the atoms to about 0.025 eV/Å, and ran climbing-image elastic bands to 0.06, at the one k-point (¼, ¼, ¼) and without the program's default test that a top has only one unstable direction. Its energies are single points with a search for lower electronic states, on a shifted 2×2×2 mesh, with a smooth cutoff centred on 510 eV, and are extrapolated to no smearing. PBEsol and RPBE have the same structures, scaled to the host's volume in that functional, with no relaxation or search of their own, so a very low barrier can come out negative. They start from r²SCAN's state, or for a foreign guest from V to Ni afresh, with a moment on it.", "search": "The learned potential PET-MAD-S 1.6 let the guest fall, up to six times, to any lower state that it found within 2 Å or behind a barrier under 0.3 eV. It then pulled it in up to 16 directions until it rested in a well 2 Å or more away, and relaxed up to six of those paths. r²SCAN ran up to four of the lowest. From r²SCAN's start, another learned potential then made bands to up to 32 points around the guest, and r²SCAN ran up to three of the lowest. Where r²SCAN met a lower start, both searches proposed again from there, for up to six rounds in all. r²SCAN's lowest band from the last start that moves the guest 1.8 Å or more is given, with any that ends in a well preferred.", "definitions": "The solution energy is the cell's with the guest, less the host's and that of an atom of the guest's element. Where the host relaxed to a lower state once the guest was taken out, that state is the reference (host_settled_by_eV). The barrier is the path's top over its start, and the top over the element is the sum of those two. Any settling of the glass along the path counts in its top and end. Where the guest's resting place includes the chief moves of a still lower state, which the same cell reached once a guest was taken out in another run, that one is the reference (host_settled_in_another_run_by_eV). An element's reference is its crystal, relaxed in each functional: hexagonal close-packed Y (μB an atom: 0.7 in r²SCAN, though the real metal is no magnet). A rate is (kT/h) exp(−barrier/kT), with that prefactor assumed, for a guest that is already at the start. It ignores the hop back, and so is no rate of diffusion. Neighbours lie within 0.45 Å of the sum of the two covalent radii. Charges and volumes are Bader's, and are null where the program warned of unstable basins at or beside the guest, and for Be, whose charges proved erratic. Moments are Hirshfeld's, and in a host that is otherwise no magnet a small one on the cell alone may be an artefact. atoms_near lists those within 3.6 Å of the guest, by their x, y and z from it in Å. band is at the one k-point, and gives each image's distance of the guest from its start in Å, and its energy in eV. Of the other bands, an unfinished one was usually stopped as too high, so its top is no saddle, and one to no well ends under 0.05 eV below its top. band's_warnings are the program's own codes. estimated_change_at_a_relaxed_volume_eV comes from the pressures and the bulk modulus, and isn't included in any value.", "lab_check": "This missed its check. It rests on three loose measurements of Cu's activation energy, with a mark of 25% on average. The last probably includes the energy of solution, and our mean top over the element is 58% under it. We found no value that we could use for amorphous Ta–N, Ta–Si–N, Ti–Si–N, W–N or a carbide. In 32 scored cases in metallic glasses the same barrier was on average 53% off, and too low in all. So these single hops' barriers and rates shouldn't be taken for those of long-range diffusion. No solution energy was checked.", "known_errors": "Sites differ, so in nitrides and carbides a case's mean solution energy has a standard error of about 0.24 eV (34% of its typical size), and its mean barrier one of 0.23 eV (18%). In other hosts those are 0.16 eV (26%) and 0.18 eV (16%). A missed path leaves a barrier too high, and a missed site leaves a solution energy too high and usually its barrier too low. A settling of the glass that no run exposed counts as binding, and leaves a solution energy too low. The later rounds of the search lowered the first round's top by over 0.1 eV in 161 of 791 voids. In 5% of hops the motion across the top is chiefly the host's, so the barrier of the guest's own step may differ. In 15 cases, a search twice as hard from another seed moved 90 solution energies by a mean of 0.24 eV (31% of their mean size): 22 down and 14 up by over 0.1 eV, and at worst by 2.0. It moved 88 barriers by a mean of 0.29 eV (22% of their mean size): 22 down and 24 up by over 0.1 eV, and at worst by 2.5. It moved those 15 cases' mean barriers by a mean of 0.16 eV (12% of their mean size). Going from the one k-point to the mesh moved 1309 barriers of voids and vacancies by a mean of 0.05 eV (5% of their mean size), and a 3×3×3 mesh then moved 16 voids' barriers by a mean of 0.02 eV (1% of their mean size). VASP's r²SCAN, on the same structures, differed from 23 barriers by a mean of 0.005 eV (0.5% of their mean size). The test of a top's order left 13 voids' barriers unchanged, 12 of them in metallic glasses. Three more, in trial cells of nitrides, gave no comparison, as the repeat found a lower start. No larger cell was tried.", "note": "These cells have only 0.4 to 0.9 N beside each Si, against 2.2 to 3.2 in our W–Si–N glasses with more N. So fast a quench may leave too few Si–N bonds, and the effect on these values is untested.", "the_host": {"cells": "3 periodic cells with no surface, chosen from four or five for a low energy and no strong Bragg peak, though so small a cell can be partly ordered or demixed. Learned potentials quenched them from the melt (NEP89, under 1 GPa, at about 8 and 30 K/ps; PET-MAD-S 1.6 at about 200 K/ps), with springs to keep hot anions from pairing. The learned PET-MAD-S 1.6 annealed each briefly and kept whichever of 340 or more local disturbances, swaps of unlike atoms among them, lowered it, and r²SCAN relaxed it to about zero stress. Such a glass can still settle further, and a deposited film can be more porous, less pure or crystalline.", "atoms_in_a_cell": {"N": 33, "Si": 22, "W": 55}, "in_r²SCAN_without_spin": {"density_g_cm3": 13.04, "one_cell's_rough_bulk_modulus_GPa": 250, "states_at_the_Fermi_level_per_eV_and_atom": 0.35, "mean_Bader_charges_e": {"N": -1.6, "Si": 0.22, "W": 0.87}}}, "over_the_voids": {"solution_energy_eV": {"count": 6, "mean": {"r²SCAN": -1.28, "PBEsol": -1.49, "RPBE": -1.05}, "r²SCAN's_range": [-2.75, 0.55], "r²SCAN's_standard_error": 0.46, "methods'_agreement_beyond_0.05_eV": {"on_each_member's_sign": {"agree": 6, "disagree": 0}, "on_each_pair's_order": {"agree": 13, "disagree": 2}}}, "barrier_eV": {"count": 5, "mean": {"r²SCAN": 2.29, "PBEsol": 2.3, "RPBE": 2.1}, "r²SCAN's_range": [1.23, 2.93], "r²SCAN's_standard_error": 0.29, "methods'_agreement_beyond_0.05_eV": {"on_each_member's_sign": {"agree": 5, "disagree": 0}, "on_each_pair's_order": {"agree": 7, "disagree": 1, "too_close_to_tell": 2}}}, "top_over_the_element_eV": {"count": 5, "mean": {"r²SCAN": 1.14, "PBEsol": 0.98, "RPBE": 1.2}, "r²SCAN's_range": [-0.48, 3.14], "r²SCAN's_standard_error": 0.63, "methods'_agreement_beyond_0.05_eV": {"on_each_member's_sign": {"agree": 4, "disagree": 0, "too_close_to_tell": 1}, "on_each_pair's_order": {"agree": 9, "disagree": 1}}}}, "voids": [{"cell": 1, "doubts": ["Some of these results are doubtful; see the notes after them."], "solution_energy_eV": {"r²SCAN": -0.76, "PBEsol": -1.39, "RPBE": -0.63}, "barrier_eV": {"r²SCAN": 2.42, "PBEsol": 2.8, "RPBE": 2.29}, "top_over_the_element_eV": {"r²SCAN": 1.66, "PBEsol": 1.41, "RPBE": 1.66}, "end_over_start_eV": {"r²SCAN": 2.36, "PBEsol": 2.56, "RPBE": 1.97}, "log10_of_the_hop's_rate_per_s": {"100 °C": {"r²SCAN": -19.8, "PBEsol": -24.9, "RPBE": -18.0, "spread": 6.9}, "400 °C": {"r²SCAN": -5.0, "PBEsol": -7.8, "RPBE": -4.0, "spread": 3.8}}, "in_r²SCAN": {"start's_distance_from_the_void_Å": 0.6, "at_the_start": {"neighbours": {"N": {"count": 3, "shortest_Å": 2.3, "mean_Å": 2.52}, "Si": {"count": 3, "shortest_Å": 2.7, "mean_Å": 2.76}, "W": {"count": 12, "shortest_Å": 2.93, "mean_Å": 3.3}}, "charge_e": 1.61, "volume_Å³": 12.6, "moment_μB": 0.0}, "host_atoms_displaced_over_1_Å_at_the_start": {"Si": 1}, "rise_in_the_cell's_pressure_on_insertion_GPa": 2.08, "estimated_change_at_a_relaxed_volume_eV": {"solution_energy": -0.07, "barrier": -0.34}, "at_the_top": {"neighbours": {"N": {"count": 3, "shortest_Å": 2.34, "mean_Å": 2.55}, "Si": {"count": 3, "shortest_Å": 2.69, "mean_Å": 2.81}, "W": {"count": 11, "shortest_Å": 3.0, "mean_Å": 3.29}}, "charge_e": 1.66, "volume_Å³": 13.3, "moment_μB": 0.0, "atoms_near": "N 0.61 -1.02 2.01; N 0.27 -2.29 -0.48; Si -2.34 1.13 -0.70; Si 1.13 0.63 -2.46; N 2.84 -0.71 0.24; Si 0.20 1.78 2.35; W 2.70 1.25 -0.43; W 1.69 -2.35 1.01; W -1.18 -0.69 2.75; W -1.57 -0.21 -2.65; W -1.60 -2.71 0.45; W 2.21 0.18 2.30; W 0.33 -1.99 -2.49; W -2.26 1.62 1.85"}, "moving_most_across_the_top": "Si, 4.5 Å from the guest", "at_the_end": {"neighbours": {"N": {"count": 1, "shortest_Å": 2.32, "mean_Å": 2.32}, "Si": {"count": 5, "shortest_Å": 2.75, "mean_Å": 2.92}, "W": {"count": 9, "shortest_Å": 2.84, "mean_Å": 3.19}}, "charge_e": 1.51, "volume_Å³": 13.5, "moment_μB": 0.0}, "jump_Å": 2.32, "neighbours_left_behind": 9, "other_atoms_that_moved_over_1_Å": ["W 1.7", "N 1.3", "Si 1.2", "Si 1.2"], "band": [[0.0, 0.0], [0.1, 0.64], [0.2, 2.0], [0.2], [0.2, 1.9], [0.1, 0.92], [0.3, 1.42], [1.2, 1.45], [1.9, 1.33], [2.2, 2.17], [2.3, 2.11]], "band_ended_unconverged_with_forces_eV_Å": {"at_its_top": 0.08, "largest": 0.108}, "other_bands'_tops_eV": ["2.81", "3.36 (unfinished)", "4.63 (unfinished)", "7.03 (unfinished)"], "proposed_paths_that_gave_no_band": 1, "moved_with_spin": false, "rise_in_the_cell's_pressure_from_start_to_top_GPa": 2.87}, "notes_on_the_results": {"doubts": ["The motion across the top is chiefly that of other atoms, so the barrier of the hopping atom's own step may differ."]}}, {"cell": 1, "doubts": ["Some of these results are doubtful; see the notes after them."], "solution_energy_eV": {"r²SCAN": -1.65, "PBEsol": -1.24, "RPBE": -1.1}, "barrier_eV": {"r²SCAN": 2.93, "PBEsol": 2.75, "RPBE": 2.42}, "top_over_the_element_eV": {"r²SCAN": 1.27, "PBEsol": 1.52, "RPBE": 1.33}, "end_over_start_eV": {"r²SCAN": 2.81, "PBEsol": 2.57, "RPBE": 2.3}, "log10_of_the_hop's_rate_per_s": {"100 °C": {"r²SCAN": -26.6, "PBEsol": -24.3, "RPBE": -19.8, "spread": 6.8}, "400 °C": {"r²SCAN": -8.8, "PBEsol": -7.5, "RPBE": -5.0, "spread": 3.8}}, "host_settled_in_another_run_by_eV": {"r²SCAN": 1.08}, "in_r²SCAN": {"start's_distance_from_the_void_Å": 0.6, "at_the_start": {"neighbours": {"N": {"count": 5, "shortest_Å": 2.28, "mean_Å": 2.49}, "Si": {"count": 4, "shortest_Å": 2.8, "mean_Å": 3.03}, "W": {"count": 7, "shortest_Å": 2.81, "mean_Å": 3.24}}, "charge_e": 1.82, "volume_Å³": 13.0, "moment_μB": 0.0}, "host_atoms_displaced_over_1_Å_at_the_start": {"Si": 1, "W": 2}, "rise_in_the_cell's_pressure_on_insertion_GPa": 4.26, "estimated_change_at_a_relaxed_volume_eV": {"solution_energy": -0.24, "barrier": -0.41}, "at_the_top": {"neighbours": {"N": {"count": 2, "shortest_Å": 2.12, "mean_Å": 2.18}, "Si": {"count": 1, "shortest_Å": 2.68, "mean_Å": 2.68}, "W": {"count": 13, "shortest_Å": 3.13, "mean_Å": 3.47}}, "charge_e": 1.79, "volume_Å³": 14.5, "moment_μB": 0.0, "atoms_near": "N -1.28 -1.24 1.15; N 0.90 1.97 0.54; Si 0.15 0.54 -2.62; W 2.38 1.89 -0.74; W 1.70 1.39 2.28; N -1.61 2.80 -0.14; W -0.01 -2.32 2.26; N -1.60 -2.25 -1.80; N 1.71 -2.61 1.16; W -1.63 2.13 -2.02; W 0.46 -2.21 -2.49; W -1.95 -2.75 0.11; W 2.98 -1.62 -0.26; W -0.48 2.99 1.60; W 2.46 -0.37 -2.37"}, "moving_most_across_the_top": "the guest", "at_the_end": {"neighbours": {"N": {"count": 3, "shortest_Å": 2.12, "mean_Å": 2.38}, "Si": {"count": 1, "shortest_Å": 2.77, "mean_Å": 2.77}, "W": {"count": 12, "shortest_Å": 3.01, "mean_Å": 3.37}}, "charge_e": 1.75, "volume_Å³": 13.7, "moment_μB": 0.0}, "jump_Å": 2.74, "neighbours_left_behind": 9, "other_atoms_that_moved_over_1_Å": ["W 2.4", "Si 1.4", "W 1.2"], "band": [[0.0, 0.0], [0.1, 0.24], [0.1, 0.79], [1.1, 2.47], [0.1, 1.06], [0.1, 0.48], [0.2, 1.42], [0.2, 1.4], [1.1, 2.52], [2.3, 2.82], [2.7, 2.74]], "other_bands'_tops_eV": ["4.23 (unfinished)", "6.98 (unfinished)"], "moved_with_spin": false, "rise_in_the_cell's_pressure_from_start_to_top_GPa": 2.37}, "notes_on_the_results": {"doubts": ["The guest was still finding lower places when its search ended, so fewer ways out of the last were tried."]}}, {"cell": 2, "solution_energy_eV": {"r²SCAN": -2.75, "PBEsol": -2.91, "RPBE": -2.46}, "barrier_eV": {"r²SCAN": 2.27, "PBEsol": 2.04, "RPBE": 2.07}, "top_over_the_element_eV": {"r²SCAN": -0.48, "PBEsol": -0.87, "RPBE": -0.39}, "end_over_start_eV": {"r²SCAN": 1.69, "PBEsol": 1.43, "RPBE": 1.57}, "log10_of_the_hop's_rate_per_s": {"100 °C": {"r²SCAN": -17.8, "PBEsol": -14.7, "RPBE": -15.1, "spread": 3.1}, "400 °C": {"r²SCAN": -3.8, "PBEsol": -2.1, "RPBE": -2.3, "spread": 1.7}}, "in_r²SCAN": {"start's_distance_from_the_void_Å": 1.8, "at_the_start": {"neighbours": {"N": {"count": 4, "shortest_Å": 2.26, "mean_Å": 2.46}, "Si": {"count": 1, "shortest_Å": 2.96, "mean_Å": 2.96}, "W": {"count": 11, "shortest_Å": 2.97, "mean_Å": 3.5}}, "charge_e": 1.89, "volume_Å³": 14.1, "moment_μB": 0.0, "atoms_near": "N 1.04 1.32 1.51; N -0.34 0.94 -2.16; N -1.74 -1.69 0.13; N 2.16 -0.40 -1.69; Si -1.09 2.74 0.19; W 0.75 -2.86 0.24; N 0.10 -2.30 2.04; W 2.84 -1.38 -0.10; W -2.29 0.97 -1.95; N 0.25 -2.75 -1.70; W -1.98 -1.75 2.25; W 2.78 0.49 2.04; W 1.31 0.64 -3.17; W 1.69 3.01 0.56"}, "host_atoms_displaced_over_1_Å_at_the_start": {"N": 3, "Si": 1, "W": 3}, "rise_in_the_cell's_pressure_on_insertion_GPa": 1.69, "estimated_change_at_a_relaxed_volume_eV": {"solution_energy": -0.06, "barrier": -0.02}, "at_the_top": {"neighbours": {"N": {"count": 5, "shortest_Å": 2.22, "mean_Å": 2.49}, "Si": {"count": 1, "shortest_Å": 3.02, "mean_Å": 3.02}, "W": {"count": 8, "shortest_Å": 2.92, "mean_Å": 3.35}}, "charge_e": 1.9, "volume_Å³": 14.2, "moment_μB": 0.0, "atoms_near": "N 0.81 -2.03 -0.40; N -1.29 -1.15 1.47; N 0.46 2.08 -0.78; N -0.77 -1.25 -2.40; N 2.77 0.53 -0.50; W -1.31 2.61 -0.05; W 1.49 -2.08 1.57; Si -0.63 -2.62 -1.35; W 1.87 1.53 -1.96; N -3.09 0.01 -0.82; W -3.06 -0.36 1.23; W 2.63 -1.52 -1.45; N -2.14 -2.69 -0.53; Si -1.30 1.77 -2.79"}, "moving_most_across_the_top": "the guest", "at_the_end": {"neighbours": {"N": {"count": 6, "shortest_Å": 2.3, "mean_Å": 2.46}, "Si": {"count": 2, "shortest_Å": 2.78, "mean_Å": 2.94}, "W": {"count": 9, "shortest_Å": 2.87, "mean_Å": 3.38}}, "charge_e": 1.87, "volume_Å³": 13.0, "moment_μB": 0.0}, "jump_Å": 2.29, "neighbours_left_behind": 10, "other_atoms_that_moved_over_1_Å": ["N 1.3", "W 1.2"], "band": [[0.0, 0.0], [0.1, 0.15], [0.1, 0.0], [0.2, 0.25], [0.3, 0.63], [0.9, 1.42], [1.6, 2.08], [2.3, 1.6]], "moved_with_spin": false, "rise_in_the_cell's_pressure_from_start_to_top_GPa": 0.24}}, {"cell": 2, "no_barrier": "The search confirmed no path to another well. That sets no bound on its barrier.", "solution_energy_eV": {"r²SCAN": -1.94, "PBEsol": -2.34, "RPBE": -1.79}, "in_r²SCAN": {"start's_distance_from_the_void_Å": 3.1, "at_the_start": {"neighbours": {"N": {"count": 6, "shortest_Å": 2.41, "mean_Å": 2.6}, "Si": {"count": 1, "shortest_Å": 3.33, "mean_Å": 3.33}, "W": {"count": 9, "shortest_Å": 3.14, "mean_Å": 3.4}}, "charge_e": 1.96, "volume_Å³": 14.1, "moment_μB": 0.0}, "host_atoms_displaced_over_1_Å_at_the_start": {"N": 3, "Si": 4, "W": 3}, "rise_in_the_cell's_pressure_on_insertion_GPa": 0.74, "estimated_change_at_a_relaxed_volume_eV": {"solution_energy": -0.01}}}, {"cell": 3, "solution_energy_eV": {"r²SCAN": -1.13, "PBEsol": -1.14, "RPBE": -1.01}, "barrier_eV": {"r²SCAN": 1.23, "PBEsol": 1.09, "RPBE": 1.18}, "top_over_the_element_eV": {"r²SCAN": 0.1, "PBEsol": -0.05, "RPBE": 0.17}, "end_over_start_eV": {"r²SCAN": 0.57, "PBEsol": 0.24, "RPBE": 0.46}, "log10_of_the_hop's_rate_per_s": {"100 °C": {"r²SCAN": -3.7, "PBEsol": -1.9, "RPBE": -3.0, "spread": 1.8}, "400 °C": {"r²SCAN": 4.0, "PBEsol": 5.0, "RPBE": 4.3, "spread": 1.0}}, "in_r²SCAN": {"start's_distance_from_the_void_Å": 0.9, "at_the_start": {"neighbours": {"N": {"count": 4, "shortest_Å": 2.28, "mean_Å": 2.35}, "Si": {"count": 2, "shortest_Å": 2.76, "mean_Å": 2.77}, "W": {"count": 9, "shortest_Å": 2.99, "mean_Å": 3.21}}, "charge_e": 1.75, "volume_Å³": 12.3, "moment_μB": 0.0, "atoms_near": "N 0.25 -0.44 2.22; N 1.77 1.38 0.41; N 1.45 -1.84 -0.07; N -2.46 0.11 0.43; Si -1.13 -2.35 -0.89; Si -1.18 1.97 -1.58; W -1.67 -0.26 2.46; W 1.22 2.44 -1.23; W 0.70 -2.35 1.79; W -2.58 -0.33 -1.63; W 1.22 -1.95 -2.08; W 0.24 0.41 -3.13; W 1.96 0.62 2.44; W -2.59 2.16 0.48; Si -0.33 3.46 0.86"}, "host_atoms_displaced_over_1_Å_at_the_start": {"N": 5, "Si": 2, "W": 2}, "rise_in_the_cell's_pressure_on_insertion_GPa": 4.74, "estimated_change_at_a_relaxed_volume_eV": {"solution_energy": -0.44, "barrier": 0.12}, "at_the_top": {"neighbours": {"N": {"count": 5, "shortest_Å": 2.12, "mean_Å": 2.42}, "Si": {"count": 3, "shortest_Å": 3.02, "mean_Å": 3.27}, "W": {"count": 9, "shortest_Å": 2.89, "mean_Å": 3.14}}, "charge_e": 1.71, "volume_Å³": 12.5, "moment_μB": 0.0, "atoms_near": "N 0.35 1.81 1.06; N -0.90 -1.95 0.17; N 0.70 -0.25 -2.34; N -1.55 0.11 2.17; N 2.55 -0.63 0.64; W -0.30 -2.11 -1.96; W -1.29 0.51 -2.57; W 2.38 1.37 1.13; W -0.42 2.91 -0.58; Si 1.66 -1.20 2.23; W 0.08 0.88 2.92; W 2.65 -0.48 -1.45; W -0.87 -1.89 2.37; Si -2.65 -2.04 0.05; W 0.61 -3.26 0.44; Si -2.69 1.97 -0.83; N -0.10 2.32 -2.71"}, "moving_most_across_the_top": "the guest", "at_the_end": {"neighbours": {"N": {"count": 4, "shortest_Å": 2.25, "mean_Å": 2.29}, "Si": {"count": 2, "shortest_Å": 3.05, "mean_Å": 3.12}, "W": {"count": 10, "shortest_Å": 2.84, "mean_Å": 3.34}}, "charge_e": 1.81, "volume_Å³": 13.0, "moment_μB": 0.0}, "jump_Å": 2.97, "neighbours_left_behind": 7, "other_atoms_that_moved_over_1_Å": ["W 2.3", "Si 1.4", "N 1.2", "W 1.2", "W 1.1"], "band": [[0.0, 0.0], [0.2, 0.65], [0.6, 0.5], [1.0, 0.69], [1.6], [2.0, 0.48], [2.3, 0.97], [2.5, 0.57], [2.6, 0.0], [2.8, -0.1], [3.0, 0.39]], "band's_warnings": ["neb_end_point"], "other_bands'_tops_eV": ["2.43 (unfinished)"], "proposed_paths_that_gave_no_band": 1, "moved_with_spin": false, "rise_in_the_cell's_pressure_from_start_to_top_GPa": -0.71}}, {"cell": 3, "took_the_site_of_a_host_atom": "Si", "solution_energy_eV": {"r²SCAN": 0.55, "PBEsol": 0.09, "RPBE": 0.68}, "barrier_eV": {"r²SCAN": 2.59, "PBEsol": 2.81, "RPBE": 2.54}, "top_over_the_element_eV": {"r²SCAN": 3.14, "PBEsol": 2.89, "RPBE": 3.22}, "end_over_start_eV": {"r²SCAN": 2.16, "PBEsol": 2.63, "RPBE": 2.29}, "log10_of_the_hop's_rate_per_s": {"100 °C": {"r²SCAN": -22.1, "PBEsol": -25.0, "RPBE": -21.4, "spread": 3.6}, "400 °C": {"r²SCAN": -6.3, "PBEsol": -7.9, "RPBE": -5.8, "spread": 2.1}}, "host_settled_in_another_run_by_eV": {"r²SCAN": 0.15}, "in_r²SCAN": {"start's_distance_from_the_void_Å": 1.2, "at_the_start": {"neighbours": {"N": {"count": 2, "shortest_Å": 2.37, "mean_Å": 2.39}, "Si": {"count": 2, "shortest_Å": 2.89, "mean_Å": 3.13}, "W": {"count": 13, "shortest_Å": 2.82, "mean_Å": 3.12}}, "charge_e": 1.57, "volume_Å³": 12.5, "moment_μB": 0.0}, "host_atoms_displaced_over_1_Å_at_the_start": {"N": 2, "Si": 1, "W": 1}, "estimated_change_at_a_relaxed_volume_eV": {"solution_energy": -0.07, "barrier": -0.25}, "at_the_top": {"neighbours": {"N": {"count": 1, "shortest_Å": 2.32, "mean_Å": 2.32}, "W": {"count": 12, "shortest_Å": 2.81, "mean_Å": 3.25}}, "charge_e": 1.48, "volume_Å³": 14.7, "moment_μB": 0.0, "atoms_near": "N 1.50 -0.26 -1.74; W -0.13 -2.74 0.64; W -2.17 0.77 -1.62; W 0.88 2.11 1.68; W 2.12 -0.95 1.65; W -1.51 2.51 0.42; W 0.30 -1.61 -2.75; N -0.98 0.11 -3.10; W 2.36 -2.06 -0.91; N -2.13 -2.45 0.67; W 3.05 1.39 0.31; W -2.96 -1.64 -0.96; N 3.49 -0.58 0.07; W 0.87 1.07 -3.27"}, "moving_most_across_the_top": "the guest", "at_the_end": {"neighbours": {"N": {"count": 3, "shortest_Å": 2.27, "mean_Å": 2.41}, "Si": {"count": 1, "shortest_Å": 3.24, "mean_Å": 3.24}, "W": {"count": 10, "shortest_Å": 2.8, "mean_Å": 3.13}}, "charge_e": 1.64, "volume_Å³": 13.4, "moment_μB": 0.0}, "jump_Å": 3.22, "neighbours_left_behind": 11, "other_atoms_that_moved_over_1_Å": ["Si 3.3", "W 1.4", "N 1.3", "Si 1.1"], "band": [[0.0, 0.0], [0.0, 0.92], [0.1, 2.3], [0.1, 1.07], [0.5, 2.13], [2.1, 2.77], [3.2, 2.29]], "other_bands'_tops_eV": ["5.20 (unfinished)", "5.99 (unfinished)"], "moved_with_spin": false, "rise_in_the_cell's_pressure_from_start_to_top_GPa": 2.26}}], "run_times": ["a search for paths on the learned potential PET-MAD-S 1.6 (111 atoms): 8,525 s on 16 vCPUs (AMD EPYC).", "r²SCAN relaxations and elastic bands in our DFT code, for a guest in a void, 12 runs (111 atoms): 19 to 251 s each on one H100.", "searches for saddles and their ends with a learned potential, and not DFT, 9 runs (111 atoms): 3 to 119 s each on one shared H100.", "searches for lower electronic states, and single points in r²SCAN, PBEsol and RPBE, in our DFT code, 6 runs (111 atoms): 32 to 102 s each on one H100.", "a search for paths on the learned potential PET-MAD-S 1.6, 2 runs (111 atoms): 1,829 to 2,624 s each on 4 vCPUs (AMD EPYC).", "r²SCAN relaxation of an element's crystal in our DFT code (2 atoms): 22 s on 8 vCPUs (AMD EPYC).", "PBEsol relaxation of an element's crystal in our DFT code (2 atoms): 14 s on 8 vCPUs (AMD EPYC).", "RPBE relaxation of an element's crystal in our DFT code (2 atoms): 13 s on 8 vCPUs (AMD EPYC).", "searches for lower electronic states, and single points in r²SCAN, PBEsol and RPBE, in our DFT code, 3 runs (110 atoms): 29 to 40 s each on one H200."]}